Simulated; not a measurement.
{"formula": "LiNp2F8", "space_group": "C2/m", "property": "magnetic ground state among collinear orders", "method": {"name": "r²SCAN+U (U = 1 eV on Np)", "program": "dft", "known_error": "Our tests don't give its error for the magnetic order of a compound of Np or Pu, and it can choose the wrong order, or give one to a crystal that really has none."}, "notes": ["The moments are spins alone, and a site's is that within a sphere whose radius is about 0.4 of its atom's shortest bond.", "The values with spin–orbit coupling rest on a further run, with no atom moved and the spins started along c. All the others leave it out. A small change in an actinide's spin doesn't show that the coupling matters little.", "The moments on neptunium are the spins alone, without the orbital moment, which opposes the spin and is usually as large or larger. The real moments on neptunium, and their order, may be quite different, or they may vanish."], "caution": "Some of these results are doubtful; see the notes after them.", "values": {"magnetic_order": "antiferromagnetic", "kind_of_order_is_decided_in_this_method": false, "net_moment_μB_per_formula_unit": 0.0, "site_moments_μB": {"Np": [3.06, -3.06]}, "with_spin_orbit": {"sizes_of_spin_moments_μB": {"Np": 2.93}}, "without_it_on_the_same_k_points": {"sizes_of_spin_moments_μB": {"Np": 3.06}}, "list_of_orders": [{"order": "spins opposed in none of the Np–Np pairs at 3.79 Å, half at 3.91 Å and none at 4.42 Å", "energy_meV_per_magnetic_atom": -1.0}, {"order": "spins opposed in all of the Np–Np pairs at 3.79 Å, half at 3.91 Å and none at 4.42 Å", "energy_meV_per_magnetic_atom": -0.2}, {"order": "parallel spins", "energy_meV_per_magnetic_atom": 0}, {"order": "spins opposed in none of the Np–Np pairs at 3.79 Å, all at 3.91 Å and none at 4.42 Å", "energy_meV_per_magnetic_atom": 0.1}, {"order": "the ground state's order (spins opposed in none of the Np–Np pairs at 3.79 Å, half at 3.91 Å and half at 4.42 Å)", "energy_meV_per_magnetic_atom": 0.5}, {"order": "spins opposed in none of the Np–Np pairs at 3.79 Å, half at 3.91 Å and all at 4.42 Å", "energy_meV_per_magnetic_atom": 10.9}]}, "structure": {"cell": {"a": 7.181, "b": 10.71, "c": 4.429, "beta": 103.84}, "sites": [["Li", "2a", 0, 0, 0], ["Np", "4g", 0, 0.3226, 0], ["F", "4h", 0, 0.2628, 0.5], ["F", "4i", 0.392, 0, 0.7196], ["F", "8j", 0.187, 0.1376, 0.06]], "relaxed_in": "r²SCAN+U (U = 1 eV on Np)", "starting_structure": "a calculated one from the Alexandria database"}, "ground_state": {"method": "r²SCAN+U", "program": "dft", "energy_above_hull_meV_per_atom": 73}, "notes_on_the_results": {"notes": ["By their coarse meshes of k-points, the list's energies can be several meV off.", "The magnetic order is undecided, since the lowest states are too close to rank with confidence. One of them has a net moment of 7.0 μB per formula unit, and the values are for another. Spins are parallel out to 3.80 Å, and opposed in half of the Np–Np pairs at 3.91 Å and in half at 4.43 Å. The pairs that F bridges at over 140° are Np–F–Np at 4.43 Å (148°), half opposed.", "This is the lowest state found from 17 collinear starts. The list's distances and energies, per Np, are from rougher runs with fewer k-points, on the structure relaxed from parallel spins. With the two compared states relaxed and with the full k-points, this state lies 2.0 meV per Np below parallel spins. The order that is lowest in the list ends 1.8 meV per Np above this one. The list leaves out further states, from +0.1 up.", "An order of the f orbitals shifts atoms by up to 0.02 Å, which is averaged out in the structure that is given.", "The electrons with a U may settle in several states, and this is the lowest that a search found in this cell. The orbitals with a U have less symmetry than the starting structure, and the atoms were free to follow. A run that starts from free atoms' orbitals, with high parallel spins, ends instead in another metallic state. That lies 6 meV per atom above the lowest state that a search of the orbitals finds, with both on a starting guess that a learned potential had relaxed and DFT hadn't.", "The ground state's band edges weren't searched for again with spin–orbit coupling, so its gap with that may be too wide."]}}